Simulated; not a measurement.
{"subject": "Diffusion of one Co adatom on Ta(110) with Ir in a quarter of its top layer", "series": ["Adatoms on Ta(110) with Ir in a quarter of its top layer, in which the adatom changes", "Co adatoms on Ta(110), with a solute in a quarter of its top layer, in which the solute changes"], "substrate": "The cell has Ir₄Ta₆₀ and one adatom, in 11.41 × 11.41 Å at 109°, and is 22.5 Å high. It was cut from the bcc crystal (a = 3.294 Å in r²SCAN+rVV10), with close-packed rows along x, and its lowest 32 atoms are held. The added element's arrangement is a chosen model, p(2×2), and wasn't compared with others, such as mixed, clustered or misfitted ones. The clean slab was relaxed in each semilocal method, also from one random shake, which found nothing lower by over 0.02 eV. No other reconstruction was tried, whatever the real face does.", "method": {"r²SCAN+rVV10": "Plane-wave PAW in the DFT code, with a cutoff of 570 eV (the middle of a smooth one), 3 × 3 k-points centred on Γ, Gaussian smearing of 0.15 eV extrapolated to zero, and a dipole correction. Spin is collinear, with a free moment. Each site and saddle is converged to 0.03 eV/Å on DFT's own forces, and each saddle's DFT curvature along its path is negative or nearly zero, unless a doubt says otherwise. Forces had an SCF tolerance of 1e-6 eV an atom, which is looser than the default. Each energy had the default, and the program's search for lower electronic states.", "PBEsol": "Converged in the same way at its own lattice constant (-0.4%), with a cutoff of 420 eV. Its points began at r²SCAN+rVV10's, and it had no search of its own for other sites or paths.", "RPBE": "Converged in the same way at its own lattice constant (+1.4%), with a cutoff of 420 eV. Its points began at r²SCAN+rVV10's, and it had no search of its own for other sites or paths.", "search": "The learned potential PET-OMat-S v1.0.0, corrected to this case's 38 r²SCAN+rVV10 points, proposed the structures. From 13 unlike places it found 2 sites and traced 5 paths between sites, and 6 exchanges with one surface atom, of which DFT followed the lowest if it came within about 0.6 eV of the hops. Every energy here is DFT's, but which sites a saddle joins, and the stability of each point in other directions, rest on that corrected potential.", "left_out": "The energies have no zero-point or thermal part, and no spin–orbit coupling. The cell is neutral, and the surface has no defects but those named."}, "known_errors": ["No measurement on a strained, capped, alloyed or partly covered metal was compared. Against 87 measured barriers on flat faces, mostly of metals, r²SCAN+rVV10's median error is 26% (0.08 eV), more often too high than too low, which misses our mark of 20%. Between cases that share an adatom or a substrate and differ by over 0.1 eV, it has the right order in 169 of 186 pairs, with a mean error of 47% of the mean difference. The measurements have errors too, and those of different laboratories sometimes differ severalfold. On the 67 that all three have, the median errors are 25% in r²SCAN+rVV10, 26% in PBEsol and 19% in RPBE.", "Against 26 measured adsorption energies of metal atoms, nearly all on metals, r²SCAN+rVV10's median error is 26% (0.53 eV; always guessing the measured median gives 15%), and it binds too strongly in 21. That misses our mark of 10%.", "A harder search from other starts, begun on another potential, was made for 24 random cases of this sort. It changed none of 31 barriers by over 0.03 eV, and 2 more had a value in only one of the searches. Rearranged structures are only met by chance, and it met one over 0.1 eV below the usual search's lowest in 1 of those cases. In one its lowest site was 1.6 eV (20%) higher.", "In 15 random cases on flat metals, two more layers with a finer k-mesh and more vacuum changed barriers by a mean of 0.01 eV (2% of their mean size) and at most 0.03 eV, and adsorption energies by a mean of 0.04 eV (1% or less of their mean size) and at most 0.14 eV. In 1 case the larger cell gave no barrier. In one more the two cells' lowest sites were unlike structures, 2.8 eV apart.", "In 11 random cases on flat metals, a wider cell changed barriers by a mean of 0.01 eV (3% of their mean size) and at most 0.07 eV, and adsorption energies by a mean of 0.04 eV (1% of their mean size) and at most 0.11 eV. In one more the two cells' lowest sites were unlike structures, 1.1 eV apart."], "meanings": "An adsorption energy is from the clean slab and the free atom, and is negative where the atom binds. A barrier for hopping is the highest saddle on the lowest route that was found from the adatom's lowest site to a copy of it, less that site's energy. A structure counts as rearranged, and not as a site, if an atom of the slab has left its place, or if the adatom lies over 2 Å below where it would touch the slab from above (by covalent radii). In an exchange the adatom takes a surface atom's place, and that atom becomes the adatom. Its barrier also counts from the lowest site.", "energies_eV": {"barrier for hopping, in the easiest direction": {"r²SCAN+rVV10": 0.853, "PBEsol": 0.792, "RPBE": 0.683}, "barrier for exchange with a surface atom": {"r²SCAN+rVV10": 1.0, "PBEsol": 0.638, "RPBE": 0.625}, "adsorption energy": {"r²SCAN+rVV10": -4.476, "PBEsol": -5.218, "RPBE": -4.004}}, "agreement_between_methods": ["The barrier for hopping spans 0.170 eV among these 3 methods, or 22% of their mean size.", "The adsorption energy spans 1.214 eV among these 3 methods, or 27% of their mean size.", "Of the easiest hop and exchange, the easiest hop is lower in r²SCAN+rVV10, while exchange is lower in PBEsol and RPBE.", "They agree on the sign of each energy that more than one of them gives."], "rates_per_second": {"about": "At 25, 100, 250 and 400 °C, for crossing one copy of that saddle from the site that its barrier counts from, by transition-state theory with no tunnelling or recrossing. Every method takes r²SCAN+rVV10's prefactors, which treat the adatom alone, on a held slab, as a quantum harmonic oscillator. The prefactors haven't been checked against measurements, and an error of 0.1 eV in a barrier changes a rate 49-fold at 25 °C and 5.6-fold at 400 °C.", "hopping, in the easiest direction": {"prefactor": "5.0e12, 4.9e12, 4.9e12, 4.9e12 (from vibrations of 3.0, 4.9 and 5.4 THz at the site, and 3.6 and 4.7 THz across the saddle)", "r²SCAN+rVV10": "1.9e-2, 1.5e1, 3.0e4, 2.0e6", "PBEsol": "2.0e-1, 9.9e1, 1.1e5, 5.7e6", "RPBE": "1.4e1, 2.9e3, 1.3e6, 3.8e7", "fastest_over_slowest": "7.5e2, 2.0e2, 43, 19"}, "exchange with a surface atom": {"prefactor": "5.0e12, 4.9e12, 4.9e12, 4.9e12 (assumed to be that for hopping in the easiest direction, so these rates may be tenfold off or more)", "r²SCAN+rVV10": "6.2e-5, 1.5e-1, 1.1e3, 1.6e5", "PBEsol": "8.2e1, 1.2e4, 3.5e6, 8.2e7", "RPBE": "1.4e2, 1.8e4, 4.7e6, 1.0e8", "fastest_over_slowest": "2.2e6, 1.2e5, 4.1e3, 6.4e2"}}, "routes_in_r²SCAN+rVV10": {"barrier for hopping, in the easiest direction": "Routes of this height span the whole plane. On the corrected potential one of them has 2 moves, of 3.6 and 2.2 Å, and advances by (1.9, -5.4) Å.", "barrier for exchange with a surface atom": "On the corrected potential the Ir atom that is pushed out ends 3.1 Å from where the adatom was."}, "sites_and_saddles_in_r²SCAN+rVV10": {"lowest site": {"place": "a long bridge (the lattice's own site)", "nearest_neighbours_A": "1 Ir at 2.43, 1 Ta at 2.45, 2 Ta at 2.69", "height_over_the_clean_slab's_outermost_atom_A": 1.48, "most_displaced_atom_of_the_slab": "Ta, by 0.22 Å", "adatom's_Bader_charge_e": -0.33, "adatom's_Hirshfeld_moment_muB": 1.88, "cell's_moment_muB": 2.0, "change_in_the_work_function_eV": -0.12, "atoms_around_the_adatom_A": "Co 0.00 0.00 0.00; Ir -1.03 -1.45 -1.66; Ta 1.12 1.58 -1.50; Ta -1.77 1.43 -1.44; Ta 1.94 -1.20 -1.44; Ta 0.03 0.04 -3.69"}, "saddle of the hop": {"energy_over_the_lowest_site_eV": 0.853, "place": "a short bridge", "nearest_neighbours_A": "1 Ta at 2.41, 1 Ta at 2.46", "height_over_the_clean_slab's_outermost_atom_A": 1.91, "most_displaced_atom_of_the_slab": "Ta, by 0.10 Å", "adatom's_Bader_charge_e": -0.35, "adatom's_Hirshfeld_moment_muB": 1.87, "cell's_moment_muB": 1.91, "change_in_the_work_function_eV": -0.25, "adatom's_rough_share_of_the_motion_along_the_path": 0.94, "atoms_around_the_adatom_A": "Co 0.00 0.00 0.00; Ta 1.38 0.02 -1.98; Ta -1.57 0.03 -1.90; Ta 0.35 2.65 -1.83; Ir -0.57 -2.67 -2.10; Ta 2.26 -2.67 -1.88"}, "saddle of the exchange": {"energy_over_the_lowest_site_eV": 1.0, "nearest_neighbours_A": "1 Ir at 2.34, 1 Ta at 2.39, 1 Ta at 2.42, 2 Ta at 2.50", "height_over_the_clean_slab's_outermost_atom_A": 0.16, "most_displaced_atom_of_the_slab": "Ir, by 1.24 Å, with its neighbours 1 Co at 2.34, 1 Ta at 2.53, 1 Ta at 2.54, 2 Ta at 2.59 Å", "adatom's_Bader_charge_e": -0.89, "adatom's_Hirshfeld_moment_muB": 0.84, "cell's_moment_muB": 1.09, "change_in_the_work_function_eV": 0.12, "adatom's_rough_share_of_the_motion_along_the_path": 0.49, "atoms_around_the_adatom_A": "Co 0.00 0.00 0.00; Ir 1.34 1.91 0.14; Ta -1.38 -1.95 -0.10; Ta -0.31 -0.43 -2.37; Ta 1.54 -1.96 -0.12; Ta -2.37 0.81 -0.12; Ta 2.58 -0.35 -2.31; Ta -1.19 2.32 -2.31; Ta 1.69 2.40 -2.32; Ta 0.62 -3.08 -2.43; Ta -3.11 -0.44 -2.43; Ta 3.81 1.15 -0.10; Ta -0.19 3.98 -0.10"}, "end of the exchange": {"nearest_neighbours_A": "1 Ir at 2.42, 1 Ta at 2.47, 2 Ta at 2.71, 1 Ta at 2.76", "height_over_the_clean_slab's_outermost_atom_A": -0.2, "most_displaced_atom_of_the_slab": "Ir, by 2.17 Å, with its neighbours 1 Co at 2.42, 1 Ta at 2.45, 2 Ta at 2.62 Å", "place": "in the place of the atom that it pushed out", "adatom's_Bader_charge_e": -0.62, "adatom's_Hirshfeld_moment_muB": 1.5, "cell's_moment_muB": 2.04, "change_in_the_work_function_eV": -0.05, "atoms_around_the_adatom_A": "Co 0.00 0.00 0.00; Ir 1.08 1.53 1.52; Ta -0.78 -1.10 -2.07; Ta -2.70 0.23 0.19; Ta 1.12 -2.47 0.19; Ta 1.12 1.58 -1.97; Ta -1.73 -2.45 0.15; Ta -0.67 2.97 0.23; Ta 3.03 0.36 0.23; Ta -1.74 1.62 -2.02; Ta 2.11 -1.10 -2.02; Ta 2.27 3.21 0.19"}, "other site 1": {"energy_over_the_lowest_site_eV": 0.277, "place": "a threefold site", "nearest_neighbours_A": "1 Ir at 2.47, 2 Ta at 2.52", "height_over_the_clean_slab's_outermost_atom_A": 1.66, "most_displaced_atom_of_the_slab": "Ir, by 0.15 Å", "adatom's_Bader_charge_e": -0.22, "adatom's_Hirshfeld_moment_muB": 1.96, "cell's_moment_muB": 2.04, "change_in_the_work_function_eV": -0.19, "atoms_around_the_adatom_A": "Co 0.00 0.00 0.00; Ir 1.39 -0.98 -1.80; Ta 0.30 1.88 -1.65; Ta -1.67 -0.91 -1.65; Ta -2.53 1.79 -1.65; Ta -0.67 0.48 -3.90; Ta 3.17 1.79 -1.69; Ta -0.63 -3.59 -1.69"}}, "clean_surface": {"work_function_eV": {"r²SCAN+rVV10": 4.66, "PBEsol": 4.61, "RPBE": 4.35}, "top_layer's_d_band_centre_from_the_Fermi_level_eV": {"r²SCAN+rVV10": {"Ir": -2.01, "Ta": 1.05}}}, "free_atom": {"moment_muB": {"r²SCAN+rVV10": 3.0, "PBEsol": 3.0, "RPBE": 3.0}}, "run_times": ["r²SCAN+rVV10 relaxation of a bulk metal in the DFT code (1 atoms): 12 s on 8 vCPUs (AMD EPYC).", "r²SCAN+rVV10 relaxation of a clean slab (64 atoms): 1,328 s on 16 vCPUs (AMD EPYC).", "search for sites and paths on the learned potential PET-OMat-S v1.0.0 (65 atoms): 210 s on 8 vCPUs (AMD EPYC).", "single points that steer the search, in the DFT code, with no result as it ran out of memory, 6 runs: 848 to 1,588 s each on 16 vCPUs (AMD EPYC, AMD EPYC 9755, Intel Xeon 6975P-C, Intel Xeon Platinum 8488C).", "r²SCAN+rVV10 single points that steer the search in the DFT code, 6 runs (65 atoms): 342 to 730 s each on 32 vCPUs (AMD EPYC, AMD EPYC 9755).", "r²SCAN+rVV10 single points that steer the search in the DFT code, 3 runs (65 atoms): 910 to 1,525 s each on 16 vCPUs (AMD EPYC 9755, Intel Xeon 6975P-C, Intel Xeon Platinum 8488C).", "search for sites and paths on the learned potential PET-OMat-S v1.0.0, corrected to the DFT points so far, 4 runs (65 atoms): 202 to 425 s each on 8 vCPUs (AMD EPYC).", "convergence of a site or saddle in the DFT code, with no result as it ran out of memory, 6 runs: 868 to 3,633 s each on 16 vCPUs (AMD EPYC, Intel Xeon).", "r²SCAN+rVV10 points that settle a minimum, and its search for lower states, in the DFT code, 3 runs (65 atoms): 1,052 to 1,247 s each on 32 vCPUs (AMD EPYC, Intel Xeon).", "r²SCAN+rVV10 points that settle a saddle, and its search for lower states, in the DFT code, 3 runs (65 atoms): 1,550 to 2,502 s each on 32 vCPUs (AMD EPYC, Intel Xeon).", "r²SCAN+rVV10 single point of a clean slab, with the search for lower states, in the DFT code (64 atoms): 1,515 s on 16 vCPUs (AMD EPYC 9R45).", "r²SCAN+rVV10 states of a free atom in the DFT code (1 atoms): 275 s on 8 vCPUs (AMD EPYC).", "vibrations of the adatom in the DFT code, with no result as it ran out of memory, 2 runs: 2,581 to 3,210 s each on 16 vCPUs (Intel Xeon, Intel Xeon 6975P-C).", "r²SCAN+rVV10 single points for the adatom's vibrations in the DFT code, 2 runs (65 atoms): 1,388 to 2,050 s each on 32 vCPUs (AMD EPYC, Intel Xeon).", "PBEsol relaxation of a bulk metal in the DFT code (1 atoms): 8 s on 8 vCPUs (AMD EPYC).", "PBEsol relaxation of a clean slab, 2 runs (64 atoms): 73 to 751 s each on 16 vCPUs (Intel Xeon 6975P-C).", "PBEsol single point of a clean slab, with the search for lower states, in the DFT code (64 atoms): 1,216 s on 16 vCPUs (AMD EPYC 9755).", "PBEsol states of a free atom in the DFT code (1 atoms): 26 s on 8 vCPUs (AMD EPYC).", "PBEsol points that settle a minimum, and its search for lower states, in the DFT code, 2 runs (65 atoms): 680 to 923 s each on 16 vCPUs (AMD EPYC).", "PBEsol points that settle a saddle, and its search for lower states, in the DFT code, 2 runs (65 atoms): 715 to 1,325 s each on 16 vCPUs (AMD EPYC, Intel Xeon).", "RPBE relaxation of a bulk metal in the DFT code (1 atoms): 9 s on 8 vCPUs (AMD EPYC).", "RPBE relaxation of a clean slab, 2 runs (64 atoms): 51 to 983 s each on 16 vCPUs (Intel Xeon, Intel Xeon 6975P-C).", "RPBE single point of a clean slab, with the search for lower states, in the DFT code (64 atoms): 881 s on 16 vCPUs (Intel Xeon).", "RPBE states of a free atom in the DFT code (1 atoms): 30 s on 8 vCPUs (AMD EPYC).", "RPBE points that settle a minimum, and its search for lower states, in the DFT code, 2 runs (65 atoms): 772 to 827 s each on 16 vCPUs (AMD EPYC, Intel Xeon).", "RPBE points that settle a saddle, and its search for lower states, in the DFT code, 2 runs (65 atoms): 1,103 to 1,117 s each on 16 vCPUs (Intel Xeon)."]}